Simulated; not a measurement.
{"formula": "Mg3Au3Al2", "space_group": "P6_3/mcm", "property": "relaxed structure and formation energy", "method": {"name": "r²SCAN", "program": "our DFT code", "known_error": "On alloys and other crystals with few anions or none in our tests, it missed measured formation enthalpies by 0.05 eV per atom and volumes by 1.5% on average. Its competing phases and elements may have used any of our builds. Put on one zero, their energies agreed within 0.13 meV per atom in nine of ten, but about one magnetic run in fifty ended in another state."}, "notes": ["A learned potential took the relaxation's first steps, and DFT finished it. No distortion of lower symmetry was looked for, except any that an order of spins or orbitals brings, so the crystal may be unstable against one.", "The values with spin–orbit coupling rest on a further run, with no atom moved. All the others leave it out. In our tests on six compounds, our DFT code and VASP differed by 0.01 eV per atom on average in the coupling's effect on the formation energy.", "The hull is built from a list of measured and predicted phases of these elements, in the same method. Most of those were relaxed by a learned potential and then loosely by DFT, which in a few left the potential's cell as it was.", "In our tests the cohesive energies of 22 transition metals missed by 0.4 eV per atom on average, and a compound carries its elements' errors in proportion.", "The states at the Fermi level are averaged over about 0.1 eV.", "The formation energy is relative to hcp Mg, fcc Au and fcc Al.", "Our list of phases has no other structure of this formula, so none was compared."], "structure": {"cell": {"a": 7.859, "c": 5.325}, "sites": [["Mg", "6g", 0.2495, 0, 0.25], ["Au", "6g", 0.6033, 0, 0.25], ["Al", "4d", "1/3", "2/3", 0]], "relaxed_in": "r²SCAN", "before_relaxation": {"source": "a calculated one from the Alexandria database", "space_group": "P6_3/mcm", "cell": {"a": 7.959, "c": 5.34}, "sites": [["Mg", "6g", 0.2506, 0, 0.25], ["Au", "6g", 0.6051, 0, 0.25], ["Al", "4d", "1/3", "2/3", 0]]}}, "values": {"formation_energy_eV_per_atom": -0.514, "energy_above_hull_meV_per_atom": 29, "cohesive_energy_eV_per_atom": 3.34, "band_gap_eV": 0.0, "states_at_fermi_level_per_eV_per_atom": 0.3, "unenhanced_sommerfeld_coefficient_mJ_per_K2_per_mol_of_atoms": 0.72, "density_g_per_cm3": 8.37, "volume_Å3_per_atom": 17.8, "magnetic_order": "none", "formation_energy_with_spin_orbit_eV_per_atom": -0.535, "band_gap_with_spin_orbit_eV": 0.0, "states_at_fermi_level_with_spin_orbit_per_eV_per_atom": 0.29, "dimensions_of_bonding": 3, "is_polar": false, "nearest_neighbours_Å": {"Al–Al": 2.66, "Mg–Au": 2.73}, "neighbours": {"Mg": "5 Au (2 at 2.73, 1 at 2.78 and 2 at 2.90 Å), 4 Al at 3.29 Å and 6 Mg (4 at 3.31 and 2 at 3.40 Å)", "Au": "5 Mg (2 at 2.73, 1 at 2.78 and 2 at 2.90 Å), 4 Al at 2.75 Å and 2 Au at 3.12 Å", "Al": "2 Al at 2.66 Å, 6 Au at 2.75 Å and 6 Mg at 3.29 Å"}, "lowest_mixture_of_other_formulas": [{"formula": "MgAuAl", "space_group": "Pnma", "share_of_atoms": 0.75, "formation_energy_eV_per_atom": -0.521, "structure_is_by_analogy": true}, {"formula": "MgAu", "space_group": "Pm-3m", "share_of_atoms": 0.25, "formation_energy_eV_per_atom": -0.61, "structure_is_from": "the Materials Project"}], "energy_above_that_mixture_meV_per_atom": 29}, "notes_on_the_results": {"notes": ["No lower state came from starting with parallel spins."]}, "run_times": {"relaxation_and_ground_state": ["The learned potential PET-MAD, first guess at the structure, which DFT may not use (16 atoms): 11 s on 4 vCPUs (Intel Xeon).", "Our DFT code, r²SCAN single point, 4 runs (16 atoms): from 7 s (175 k-points, light settings) to 20 s (175 k-points, spin-polarised, light settings) on 4 vCPUs, summing to 57 s.", "Our DFT code, r²SCAN single point (16 atoms, 490 k-points): 8 s on 16 vCPUs (AMD EPYC).", "Our DFT code, r²SCAN relaxation, 2 runs (16 atoms, 5 steps): 8 s (175 k-points) and 19 s (490 k-points) on 16 vCPUs (AMD EPYC).", "Our DFT code, r²SCAN single point with band energies (16 atoms, 200 k-points, bands at 104 k-points): 13 s on 16 vCPUs (AMD EPYC).", "Our DFT code, r²SCAN single point with density of states (16 atoms, 96 k-points, 768-point k-mesh for the density of states): 10 s on 16 vCPUs (AMD EPYC).", "Our DFT code, r²SCAN+SOC single point with density of states (16 atoms, 96 k-points, 768-point k-mesh for the density of states): 17 s on 16 vCPUs (Intel Xeon).", "Together these used 25 vCPU-minutes."]}}